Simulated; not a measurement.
{"formula": "HfZr2Ge2", "space_group": "P4/mbm", "property": "electric field gradients and quadrupole couplings", "method": {"name": "r²SCAN", "program": "dft", "known_error": "In our tests on 74 crystals, 83 quadrupole couplings of various elements lay typically 10% from the measured ones, and within 25% four times in five, though small ones can be far off."}, "notes": ["The gradients are for atoms at rest. Vzz is the tensor's principal value of largest size. A coupling is the size of eQVzz/h, for the isotope's tabulated quadrupole moment Q (Stone, IAEA, INDC(NDS)-0833, 2021).", "Spin–orbit coupling is left out, which can move the gradients at and beside Hf. In our tests it moved some heavy elements' by next to nothing, and Bi's in Bi₂Se₃ by over half."], "caution": "Some of these results are doubtful; see the notes after them.", "values": {"sites": {"Hf": {"Vzz_1e21_V_per_m2": -2.02, "asymmetry": 0.0, "isotope": "177Hf", "quadrupole_coupling_size_MHz": 164, "highest_NQR_line_MHz": 35.2}, "Zr": {"Vzz_1e21_V_per_m2": 1.12, "asymmetry": 0.37, "isotope": "91Zr", "quadrupole_coupling_size_MHz": 4.76, "highest_NQR_line_MHz": 1.39}, "Ge": {"Vzz_1e21_V_per_m2": 7.16, "asymmetry": 0.11, "Vzz_axis": "at right angles to c (towards a neighbouring Ge)", "isotope": "73Ge", "quadrupole_coupling_size_MHz": 33.9, "highest_NQR_line_MHz": 5.65}}}, "structure": {"cell": {"a": 7.166, "c": 3.75}, "sites": [["Hf", "2a", 0, 0, 0], ["Zr", "4h", 0.17, 0.67, 0.5], ["Ge", "4g", 0.3696, 0.8696, 0]], "relaxed_in": "r²SCAN", "starting_structure": "a calculated one from the Alexandria database"}, "ground_state": {"method": "r²SCAN", "program": "dft", "energy_above_hull_meV_per_atom": 0, "magnetic_order": "none"}, "notes_on_the_results": {"notes": ["Among the atoms of Ge, Vzz lies along 2 different directions.", "By Löwdin's projections, Ge's p orbital along the axis of Vzz holds 0.94 electrons, and the two across it 1.10 each on average. These counts move charge from anions to cations, so they compare only between sites with like neighbours, and to about 0.03 electron. In our tests an imbalance of under 0.2 electron followed the gradient poorly.", "At Hf and Zr, a coarser mesh of k-points may change the gradient by up to a quarter, or by 0.04 × 10²¹ V/m² where it is small."]}, "run_times": {"this_property": ["r²SCAN single point with electric field gradients (10 atoms, 1,920 k-points): 27 s on 16 vCPUs (Intel Xeon).", "r²SCAN single point with electric field gradients (10 atoms, 980 k-points): 36 s on 4 vCPUs (AMD EPYC).", "r²SCAN single point (10 atoms, 448 k-points): 24 s on 4 vCPUs (AMD EPYC).", "Together these used 11 vCPU-minutes."]}}